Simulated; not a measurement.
{"material": "amorphous Sb₂₁Se₆₉S₁₀", "family": "infrared chalcogenide glasses", "design": {"base": "Se", "second": "Sb", "second_percent": 21, "third": "S", "third_percent": 10, "fourth": null, "fourth_percent": 0}, "nominal_atomic_percent": {"S": 10.0, "Sb": 21.0, "Se": 69.0}, "method": "A learned potential (a NEP) made 4 melts of about 100 atoms at 1400 K. The DFT code then cooled them on r²SCAN+rVV10's own forces, from 1200 to 300 K at 14 K/ps under 0.3 GPa, at Γ, with large-core PAW datasets, a cutoff of 300 eV, a smearing of 0.15 eV, steps of 7 fs and a loose convergence of the electrons. It then relaxed the atoms and the volume at 0 K, with its usual datasets. The load was chosen to bring six trial glasses near their measured densities when a learned potential cooled them. So fast a quench leaves more disorder than a real glass has, and the composition may really crystallise or unmix. The DFT code calculated the cells in r²SCAN+rVV10 at Γ, without spin. A cell counts as relaxed if no force is over 0.15 eV/Å. A learned potential proposes how the ions follow a strain or a field, and directions in which it slides are pinned. That can leave one cell's modulus a fifth too high. The moduli are Voigt's averages, an upper bound. Neighbours are counted within 0.4 Å of the sum of their covalent radii but not across four-membered rings, and their means are over the atoms. The mean bond length averages each kind of bond's median. The formation energy is from the elements' crystals, in the same build and at the same cutoff but on their own k-meshes, with no correction. The electrons' responses are plain r²SCAN's. ε∞ and the Born charges are by perturbation theory, on a shifted 2×2×2 mesh. The spectrum is the DFT code's, of independent electrons on a 2×2×2 mesh, with the empty bands raised by HSE06's shift. Tauc's line is fitted where α is 100,000 to 400,000 per cm. The index is at 1550 nm, from that spectrum alone. The index leaves out the defects' absorption, below the Tauc gap or under 0.25 eV in r²SCAN. From that cut up to the foot of the range of Tauc's fit, or to 0.2 eV above the cut if that is higher, ε₂ is capped by a curve of Tauc's form, (1 − cut/E)², which is scaled to meet the spectrum there, so that ε₂ falls to zero with no step. That shape is a choice. The index's standard error holds the cut and the cap still. A nearly gapless cell's index can be a fifth from the others'. In plain r²SCAN the mean gap of the cells is 1.09 eV at Γ, but 0.98 eV on the spectrum's mesh, so a gap at Γ can overstate a cell's band gap.", "check_against_measurements": "None of these values has been checked against measurements.", "density_g_per_cm3": {"mean": 4.464, "standard_error": 0.014, "cells": 4}, "youngs_modulus_gpa": null, "refractive_index": {"mean": 2.804, "standard_error": 0.019, "cells": 4}, "static_dielectric_constant": {"mean": 12.351, "standard_error": 0.365, "cells": 4}, "tauc_gap_ev": {"mean": 1.455, "standard_error": 0.031, "cells": 4}, "mean_coordination": {"mean": 2.255, "standard_error": 0.018, "cells": 4}, "mean_bond_length_angstrom": {"mean": 2.487, "standard_error": 0.004, "cells": 4}, "formation_energy_ev_per_atom": {"mean": -0.041, "standard_error": 0.003, "cells": 4}, "reuss_lower_bound_on_youngs_modulus_gpa": null, "neighbours": {"S": {"S": {"number": 0.15, "median_distance_angstrom": 2.057}, "Sb": {"number": 1.05, "median_distance_angstrom": 2.489}, "Se": {"number": 0.825, "median_distance_angstrom": 2.209}}, "Sb": {"S": {"number": 0.5, "median_distance_angstrom": 2.489}, "Se": {"number": 2.607, "median_distance_angstrom": 2.626}}, "Se": {"S": {"number": 0.12, "median_distance_angstrom": 2.209}, "Sb": {"number": 0.793, "median_distance_angstrom": 2.626}, "Se": {"number": 1.116, "median_distance_angstrom": 2.357}}}, "spectrum": {"note": "Near and below the gap it includes the defect states that so fast a quench leaves. There one cell's transition can dominate, and so coarse a mesh can exaggerate it.", "photon_energy_ev": [0.5, 1.0, 1.5, 2.0, 2.5, 3.0, 3.5, 4.0, 4.5], "epsilon_2": [0.0, 0.0, 0.114, 1.909, 5.224, 7.563, 9.085, 9.955, 9.57]}, "each_cells_hse06_gap_between_levels_at_gamma_ev": [1.63, 1.653, 1.709, 1.248], "hse06_shift_of_the_spectrum_ev": 0.504, "each_cells_refractive_index": [2.755, 2.848, 2.801, 2.81], "notes_on_the_results": {"why_null": "Values of youngs_modulus_gpa and reuss_lower_bound_on_youngs_modulus_gpa that aren't known to be sound are left out.", "remarks": ["HSE06's highest filled and lowest empty levels at Γ may be a defect's.", "HSE06's shift is how much further apart it puts the six levels on each side of the gap, on average, than r²SCAN does.", "Tauc's line is fitted to the cells' mean r²SCAN spectrum of independent electrons, raised by HSE06's shift, where α is 100,000 to 400,000 cm⁻¹.", "The cells that have a spectrum have a mean density of 4.464 g/cm³.", "The index depends on the place and the shape of its cut. With a linear ramp from 0.2 eV below the cut to 0.2 eV above it, in place of the cap, it would be 2.805."]}, "run_times": ["melt and quench on a learned NEP in LAMMPS, and an anneal on PET-MAD-S 1.6, of which only 4 hot melts are used here, 6 runs (97 to 103 atoms): 668 to 1,848 s each on 4 vCPUs (AMD EPYC, Intel Xeon).", "r²SCAN+rVV10 dynamics in the DFT code, for one of a quench's four stages, 16 runs (97 to 103 atoms): 249 to 355 s each on one H100.", "r²SCAN+rVV10 relaxation, 4 runs (97 to 103 atoms): 328 to 483 s each on 8 vCPUs (Intel Xeon).", "r²SCAN optical spectrum and HSE06 levels in the DFT code, 4 runs (97 to 103 atoms): 128 to 421 s each on 16 vCPUs (AMD EPYC, Intel Xeon).", "r²SCAN+rVV10 elastic constants in the DFT code, with the ions' moves proposed by the learned potential PET-MAD-S 1.6, 4 runs (97 to 103 atoms): 281 to 602 s each on 16 vCPUs (AMD EPYC, Intel Xeon).", "r²SCAN response to a field in the DFT code, 4 runs (97 to 103 atoms): 20 to 24 s each on one H100.", "r²SCAN+rVV10 force constants in the DFT code, along moves proposed by the learned potential PET-MAD-S 1.6, 4 runs (97 to 103 atoms): 207 to 395 s each on 16 vCPUs (AMD EPYC, Intel Xeon)."]}